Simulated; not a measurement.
{"formula": "Ba2AgAu", "space_group": "P2_1/m", "property": "Bader charges", "method": {"name": "r²SCAN, with Bader's analysis of the density", "program": "our DFT code", "known_error": "In our tests on over 100 crystals, our DFT code's and VASP's mean charges of an element differed by 0.01 e in the median, and by about 0.3 e at most, in perchlorates, where our DFT code's match a calculation with all the electrons."}, "notes": ["A Bader charge is not an oxidation state: in a salt it's usually smaller, and in an alloy it also counts how the atoms share the space.", "Our own script averages the atoms' charges, and gives any maximum of the density on a bond between two like atoms of a non-metal or metalloid to those atoms.", "Electrons between the atoms, as in an electride, count as an atom's unless the density has a maximum there.", "The values leave out spin–orbit coupling."], "values": {"mean_charges_e": {"Ba": 1.15, "Ag": -1.03, "Au": -1.27}, "mean_basin_volumes_Å3": {"Ba": 31.9, "Ag": 37.3, "Au": 38.0}}, "structure": {"cell": {"a": 6.519, "b": 4.99, "c": 8.557, "beta": 90.43}, "sites": [["Ba", "2e", 0.1295, 0.25, 0.1927], ["Ba", "2e", 0.358, 0.25, 0.6746], ["Ag", "2e", 0.6116, 0.25, 0.0318], ["Au", "2e", 0.8581, 0.25, 0.54]], "relaxed_in": "r²SCAN", "starting_structure": "a calculated one from the Open Quantum Materials Database"}, "ground_state": {"method": "r²SCAN", "program": "our DFT code", "energy_above_hull_meV_per_atom": 0, "magnetic_order": "none"}, "run_times": {"this_property": ["Our DFT code, r²SCAN single point with Bader charges (8 atoms, 300 k-points): 15 s on 16 vCPUs (Intel Xeon)."]}}